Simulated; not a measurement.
{"step": "MoCl5* + Si* → MoCl4* + SiCl*", "covered_by": "Si*, 21 in the cell, or 16.9 a nm²", "face": "tetragonal MoSi₂(112)", "about": "Part of a network of reactions for the thermal atomic layer deposition of MoSi2 on itself. The slab was cut from the crystal at rev-vdW-DF2's lattice (a = 3.215, c = 7.867 Å), and is 8.3 Å thick, with its lowest 57% of atoms held and Si outermost. In rev-vdW-DF2 it had the lowest surface energy of 19 endings of 9 low-index faces that aren't polar, each in its smallest cell, at chemical potentials midway between those of the film's equilibria with its two neighbouring solids. In rev-vdW-DF2's tests of this slab with Cl, CO and an adatom, a finer k-mesh than the energies' moved an energy of adsorption by up to 0.02 eV (1.8%), a wider cell (where the site was the same) by 0.03 eV (2.3%), and more held layers by 0.09 eV (7.4%), where the percentages are of those energies' mean size. Its outer atoms shift off their symmetric places, in patterns that lie within 0.02 eV a cell of one another. The film is taken to be this form of the crystal, though it may grow in another, or be amorphous.", "method": "Plane-wave PAW DFT in our DFT code. rev-vdW-DF2 made the structures and vibrations, from starts that learned potentials proposed, and r²SCAN+rVV10, optB88-vdW and RPBE are single points on those structures. optB88-vdW is close kin to rev-vdW-DF2, so their agreement shows little. RPBE has no dispersion, so it binds large fragments too weakly, to the slab and to each other. A star marks what is adsorbed. Energies are electronic, with no zero-point energy unless they say so. PET-MAD ran with D3 dispersion. The slab is Mo24Si60, with its lowest 48 atoms held, in a cell of 1.24 nm² by 30 Å, with a dipole correction. Its k-mesh is 2×2 shifted for structures and 3×3 for energies, which are extrapolated from a Gaussian smearing of 0.2 eV. Each energy had a search for lower electronic states. rev-vdW-DF2's also tested for a magnet, and the other methods have spin only where it found one. In a bond or a structure the slab's atoms are marked (s) and the layer's (l), and z is from the slab's highest atom under the layer alone. Atoms count as bonded within 1.22 times the sum of their covalent radii plus 0.1 Å, and hollows of different stacking aren't told apart. Wavenumbers are with the slab held still, so by the reduced mass the stretch of a bond to one of its atoms is too low, by up to about half where that atom is much the lighter. The layer is held still too, so the stretch of a heavy atom's bond to one of its light atoms can be several times too low. The layer serves as the surface. Its atoms stay near their places in the lowest arrangement found in which all touch the slab, and none of the slab's moves by over about 1.8 Å. Each energy is taken against that layer alone. Whatever the equation names is added to the whole layer. Whether such a layer would form, or last at a process's temperature, isn't tested here. Each reactant and product is at its lowest found, in a cell of its own with the whole layer.", "the_layer_alone_in_rev-vdW-DF2": {"copies_by_their_bonds": {"Si to 1 Si": 10, "Si to 1 Mo and 2 Si": 5, "Si to 1 Mo and 3 Si": 2, "no bond to the slab": 2, "Si to 1 Mo and 1 Si": 1, "Si to 1 Mo and 4 Si": 1}, "contacts_of_bonding_length_between_copies": {"Si–Si": 33}, "it_rebuilds_the_face": "It moves atoms of the slab by up to about 1.6 Å."}, "search": "The learned potential PET-MAD began 18 scans and 40 guesses with the bonds half made, and refined the lowest. DFT tried 2 of its lowest paths, and a lower one may exist. Moves between sites are taken to be faster than the step.", "known_errors": ["Against 15 barriers of small molecules on Ru, Rh, Ir and NiAl, derived from measurements (three are those of functionals that match molecular beams, one of them RPBE), the mean absolute error was 0.41 eV (46% of the mean size) in rev-vdW-DF2, 0.50 (55%) in r²SCAN+rVV10, 0.35 (39%) in optB88-vdW and 0.16 (18%) in RPBE. On average rev-vdW-DF2 put the 7 from the gas 0.56 eV (77%) too low, the 5 splittings on the surface 0.29 eV (31%) too low and the 3 recombinations 0.28 eV (22%) too high. In rev-vdW-DF2, 29 differences between them of over 0.2 eV (0.87 on average) were 58% off, and 86% had the right sign. So rev-vdW-DF2 missed our pass mark (0.2 eV and 25%, with differences under 50% off and 85% right in sign). RPBE met it. Trends between faces are barely tested. No measured case had a halogen, a precursor or a large ligand, or was on Mo or a silicide.", "In all 26 whole reactions that were checked against tabulated enthalpies (of metal halides, carbonyls and RuO₄), all four methods put the way from the gaseous precursor to the film too far uphill, by a mean 1.6 to 1.9 eV a molecule (47% to 57% of the mean size). Their spread doesn't show this error, and how it's shared among the steps is unknown.", "That check is of clean faces. Among spectators only two values were checked, water's binding among O on Ru and CO's barrier to burning among O on Rh (with 0.44 of a layer, against the measured 0.5), and the mean absolute error was 0.18 eV (20% of the mean size) in rev-vdW-DF2, 0.33 (37%) in r²SCAN+rVV10, 0.18 (21%) in optB88-vdW and 0.27 (30%) in RPBE. These are too few for a pass.", "A lower arrangement may exist. A fragment that is no step's reactant has seldom had such a start.", "Of 161 random states and tops on covered faces, a search twice as long from another seed found one lower by over 0.1 eV for 29 (18%), by 1.12 eV at most, and only a higher one for 25. It found one for 1 of the 2 that had none.", "In 14 random cases with no spin in the narrower cells, VASP's r²SCAN+rVV10 gave the saddles' heights over their two ends within 0.008 eV of this program's on average (1.0% of their mean size), and 0.04 eV at worst."], "outcome": "The top is a saddle that was converged on DFT's forces, with a negative curvature along its mode. DFT relaxations from its two sides gave the structures before and after it. Those could stop at 0.05 eV/Å, so either may be a shelf and no true minimum.", "top_above_the_reactants_eV": {"covered": {"rev-vdW-DF2": 0.77, "r²SCAN+rVV10": 0.98, "optB88-vdW": 0.7, "RPBE": 1.12, "range": "0.42 eV, 47% of their mean size (0.28 eV without RPBE)"}}, "rates": {"about": "By transition-state theory, at kT/h over the highest in free energy of the top and the two sides, with no tunnelling, diffusion or count of equivalent paths. Where two fragments meet, a constant is per site, and is to be multiplied by both coverages. The adsorbate's atoms vibrate harmonically on a rigid slab, with imaginary modes and those under 50 cm⁻¹ raised to that, which understates the entropy of what is loosely bound. They leave out the layer's own vibrations and the entropy of its arrangements. The products apart have no energy here, so no rise to them is counted.", "°C": [200, 300, 400], "forward": {"rev-vdW-DF2_zero_point_change_to_the_top_eV": -0.01, "rev-vdW-DF2_prefactor_over_the_top_at_300_°C_per_s": "2.8e+12", "log10_rate_constant_per_s": {"rev-vdW-DF2": [4.4, 5.8, 6.8], "r²SCAN+rVV10": [2.1, 3.9, 5.2], "optB88-vdW": [5.0, 6.3, 7.3], "RPBE": [0.6, 2.7, 4.2], "range": [4.4, 3.6, 3.1], "range_without_RPBE": [2.9, 2.4, 2.1]}}}, "in_rev-vdW-DF2": {"apart": {"MoCl5*": "Mo to 2 Si; Cl to 1 Si (×3)", "Si*": "Si to 3 Si", "MoCl4*": "Mo to 3 Si; Cl to 1 Si (×2)"}, "along_the_path": {"before": {"eV_against_the_top_on_the_structures_mesh": -0.31, "parting_Mo1–Cl3_Å": 2.4, "forming_Cl3–Si7_Å": 4.36, "bonded": "Mo to 2 Si; Cl to 1 Si (×2); Si to 3 Si"}, "top": {"eV_against_the_top_on_the_structures_mesh": 0.0, "parting_Mo1–Cl3_Å": 2.44, "forming_Cl3–Si7_Å": 3.31, "bonded": "Mo to 2 Si; Cl to 1 Si (×2); Si to 2 Si"}, "after": {"eV_against_the_top_on_the_structures_mesh": -0.31, "parting_Mo1–Cl3_Å": 4.03, "forming_Cl3–Si7_Å": 2.18, "bonded": "Mo to 2 Si; Cl to 1 Si (×2); Si to 2 Si"}}, "at_the_top": {"bonds_to_the_slab_Å": {"Mo1–Si(l)": [2.5, 2.58], "Cl5–Si(l)": [2.21], "Cl6–Si(l)": [2.22], "Si7–Si(l)": [2.38, 2.4]}, "own_bonds_Å": {"Mo1–Cl2": 2.34, "Mo1–Cl3": 2.44, "Mo1–Cl4": 2.38, "Mo1–Cl5": 2.54, "Mo1–Cl6": 2.52}, "bader_charge_e": -1.21, "bader_charges_e": {"Mo1": 1.34, "Cl2": -0.49, "Cl3": -0.58, "Cl4": -0.55, "Cl5": -0.6, "Cl6": -0.66, "Si7": 0.33}, "work_function_eV": {"the_layer_alone": 4.62, "with_it": 5.56}, "moment_of_the_cell_μB": 1.65, "wavenumbers_cm-1": "64i 38 57 70 78 96 103 108 120 132 147 153 175 217 228 251 270 273 287 294 349", "structure_Å": "Mo1 0.00 0.00 4.36; Cl2 0.85 0.23 6.52; Cl3 -0.08 2.40 3.93; Cl4 -0.14 -2.38 4.39; Cl5 -2.29 0.21 5.44; Cl6 2.47 -0.07 3.83; Si7 1.39 5.36 3.72; Si(l) -2.23 0.11 3.23; Si(l) -0.17 -0.56 1.85; Si(l) 3.28 -0.90 1.94; Si(l) 0.05 6.35 1.99; Si(l) 2.32 3.83 2.15"}}, "notes": ["The equation's Si* is a further atom on the whole layer, which is often bound more weakly than the layer's own, and its coverage isn't the layer's. Handing the same piece to the layer's own atoms is another step, the plain splitting."], "doubts": ["Some of these results are doubtful; see the notes after them."], "notes_on_the_results": {"doubts": ["MoCl5* moves distant atoms of the slab or the layer by up to 0.94 Å, so its energy may include a change of the face itself.", "In rev-vdW-DF2 2 of 5 starts of MoCl5* on the clean face didn't stay as they were. The lowest of those became MoCl* + 4 Cl*, 2.13 eV below the given state, which may be short-lived.", "Si* moves distant atoms of the slab or the layer by up to 0.55 Å, so its energy may include a change of the face itself.", "MoCl4* moves distant atoms of the slab or the layer by up to 0.58 Å, so its energy may include a change of the face itself.", "The top moves distant atoms of the slab or the layer by up to 0.57 Å, so its energy may include a change of the face itself.", "The clean face's top moves distant atoms of the slab by up to 0.46 Å, so its energy may include a change of the face itself."]}, "run_times": ["a search for a fragment's layers with the learned potential PET-MAD (113 atoms): 2,237 s on 16 vCPUs (AMD EPYC).", "anneals by molecular dynamics, and relaxations with a learned potential, and not DFT (105 atoms): 147 s on one shared H100.", "relaxations with a learned potential, and not DFT (105 atoms): 1 s on one shared H100.", "rev-vdW-DF2 relaxation of a slab in our DFT code, 5 runs (105 atoms): 83 to 155 s each on 16 vCPUs (AMD EPYC).", "rev-vdW-DF2 single point on a slab in our DFT code, with a search for lower electronic states, 5 runs (105 atoms): 30 to 846 s each on 16 vCPUs (AMD EPYC, Intel Xeon).", "a search for a fragment's poses with the learned potential PET-MAD (111 atoms): 1,329 s on 16 vCPUs (AMD EPYC).", "a search for a step's saddles with the learned potential PET-MAD (112 atoms): 6,125 s on 16 vCPUs (Intel Xeon).", "rev-vdW-DF2 search for a saddle and its ends in our DFT code, with the learned potential PET-MAD choosing the steps (112 atoms): 8,315 s on 16 vCPUs (Intel Xeon).", "r²SCAN+rVV10 single point on a slab in our DFT code, with a search for lower electronic states, 2 runs (105 atoms): 274 to 295 s each on 16 vCPUs (Intel Xeon).", "optB88-vdW single point on a slab in our DFT code, with a search for lower electronic states, 2 runs (105 atoms): 58 to 84 s each on 16 vCPUs (AMD EPYC, Intel Xeon).", "RPBE single point on a slab in our DFT code, with a search for lower electronic states, 2 runs (105 atoms): 41 to 73 s each on 16 vCPUs (AMD EPYC, Intel Xeon).", "rev-vdW-DF2 single point on a slab in our DFT code, with a search for lower electronic states (112 atoms): 172 s on 32 vCPUs (AMD EPYC).", "r²SCAN+rVV10 single point on a slab in our DFT code, with a search for lower electronic states (112 atoms): 319 s on 32 vCPUs (AMD EPYC).", "optB88-vdW single point on a slab in our DFT code, with a search for lower electronic states (112 atoms): 173 s on 32 vCPUs (AMD EPYC).", "RPBE single point on a slab in our DFT code, with a search for lower electronic states (112 atoms): 289 s on 32 vCPUs (Intel Xeon).", "rev-vdW-DF2 force constants of an adsorbate by finite differences in our DFT code, 2 runs (112 atoms): 478 to 605 s each on 16 vCPUs (AMD EPYC)."]}